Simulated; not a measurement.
{"formula": "SrSbAsO6", "space_group": "P312", "property": "Raman spectrum", "method": {"name": "harmonic modes at Γ, from force constants, Born charges and Raman tensors by perturbation theory in r²SCAN, with Placzek's formula for a powder's areas at 532 nm and 300 K, off resonance", "program": "The DFT code, with our own scripts for the modes, their symmetries and their areas", "known_error": "In our tests on 40 insulators, half of 110 measured Raman lines were met within 1.4%, and nine in ten within 7%; the line of largest area was the one that is measured strongest in 8 of 10 crystals (whose spectra we took from memory), and no efficiency was set against a measured one."}, "notes": ["Strongest means of largest area. Widths aren't calculated, and a narrow line may stand taller.", "Only a few kinds of bond are examined in naming a mode's motion, so it may also stretch others.", "Stability away from Γ wasn't calculated.", "The values leave out spin–orbit coupling.", "The remaining notes are on the crystal's structure and ground state.", "The gap in r²SCAN is typically 20 to 30% too narrow, by our tests."], "structure": {"cell": {"a": 5.088, "c": 5.422}, "sites": [["Sr", "1a", 0, 0, 0], ["Sb", "1d", "1/3", "2/3", 0.5], ["As", "1f", "2/3", "1/3", 0.5], ["O", "6l", 0.3896, 0.0204, 0.3031]], "relaxed_in": "r²SCAN", "starting_structure": "a calculated one from the Alexandria database"}, "values": {"lines_allowed_by_symmetry": 11, "strongest_line_cm-1": 702, "strongest_line_percent_of_area": 79, "strongest_line_efficiency_1e-9_per_cm_per_sr": 220, "total_efficiency_1e-9_per_cm_per_sr": 280, "lines": [{"frequency_cm-1": 127, "symmetry": "E", "area_percent_of_strongest": "<1", "kinetic_energy_and_motion": "Sr 77%"}, {"frequency_cm-1": 235, "symmetry": "E", "area_percent_of_strongest": 8, "kinetic_energy_and_motion": "O 97%"}, {"frequency_cm-1": 320, "symmetry": "E", "area_percent_of_strongest": "<1", "kinetic_energy_and_motion": "O 71%, Sb 28%"}, {"frequency_cm-1": 333, "symmetry": "A1", "area_percent_of_strongest": 3, "kinetic_energy_and_motion": "O 100%"}, {"frequency_cm-1": 376, "symmetry": "E", "area_percent_of_strongest": 3, "kinetic_energy_and_motion": "As 63%, O 18%, Sb 18%"}, {"frequency_cm-1": 482, "symmetry": "E", "area_percent_of_strongest": 2, "kinetic_energy_and_motion": "O 96%; stretches As–O"}, {"frequency_cm-1": 523, "symmetry": "E", "area_percent_of_strongest": "<1", "kinetic_energy_and_motion": "O 88%; stretches As–O"}, {"frequency_cm-1": 574, "symmetry": "E", "area_percent_of_strongest": "<1", "kinetic_energy_and_motion": "O 100%"}, {"frequency_cm-1": 676, "symmetry": "A1", "area_percent_of_strongest": 6, "kinetic_energy_and_motion": "O 100%; stretches As–O"}, {"frequency_cm-1": 702, "symmetry": "A1", "area_percent_of_strongest": 100, "kinetic_energy_and_motion": "O 100%"}, {"frequency_cm-1": 708, "symmetry": "E", "area_percent_of_strongest": 3, "kinetic_energy_and_motion": "O 97%"}], "optical_modes_by_where_symmetry_allows_them": {"Raman": "3A1", "infrared": "5A2", "Raman and infrared": "8E"}, "mean_electronic_permittivity": 3.26}, "ground_state": {"method": "r²SCAN", "program": "dft", "energy_above_hull_meV_per_atom": 17, "magnetic_order": "none"}, "notes_on_the_results": {"notes": ["In the vibration at 702 cm⁻¹, with the largest move of an atom taken as 0.1 Å, the first-order changes of length include +0.03 Å for As–O (1.85 Å long), +0.09 Å for Sb–O (1.99 Å long) and −0.08 Å for Sr–O (2.54 Å long).", "Polar modes are given at their transverse frequencies, with only the Raman area that is scattered within about 15 cm⁻¹ of those. Their longitudinal and oblique waves scatter at other frequencies, up to 728 cm⁻¹, and are left out of the lines, the total and the shares."]}, "run_times": {"this_property": ["r²SCAN DFPT Γ-point phonons, permittivity and Born charges with their ground state (9 atoms, 81 k-points, further k-points of its own for the field's response): 10 s on 16 vCPUs (AMD EPYC).", "r²SCAN DFPT Raman tensors and χ⁽²⁾ with their ground state (9 atoms, 3×3×3 k-mesh, 180-point k-mesh for the density and further k-points of its own for the field's response): 63 s on 16 vCPUs (Intel Xeon).", "Together these used 19 vCPU-minutes."]}}